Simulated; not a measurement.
{"formula": "Cs3MnBr7", "space_group": "P4/mbm", "property": "orbital make-up of the electronic states", "method": {"name": "r²SCAN+U+rVV10 (U = 1.7 eV on Mn), with Löwdin's projections of the states", "program": "our DFT code", "known_error": "In our tests on eleven compounds of Cr to Ni, VASP's U, which acts on other orbitals than our DFT code's, gave the d states 1 to 9 points more of the valence edge, in one made the lowest empty state another band's, and moved the d states' centre up by up to 0.4 eV and the anion's p down by up to 0.6 in the five where those were compared, while another choice of orbitals often changes a share by 10 to 60% of itself."}, "notes": ["Our DFT code projects the states on free atoms' orbitals, made orthogonal by Löwdin's method, and our own script averages over energy, so counts and shares are approximate.", "A shell's centre is the mean energy of the middle 80% of its filled states, over all its element's atoms, and its marks are the means around their 10% and 90% points. Its count includes its share of the bonds, so a formally empty shell has one too.", "Energies are from the valence-band top, and states are counted down to −12 eV, or −17 for Cs 5p and Br 4p. A shell may have gaps between its marks, so its centre is a mean and needn't be a level. Weight in a distant band can pull a mark far out, and the centre too.", "The U lowers the filled states of the shell that it acts on and raises the empty ones, so these figures depend on its size.", "The shares of the highest filled and the lowest empty state are means over any states that are degenerate with them. Those within 0.3 eV can differ, since a flatter band nearby can outweigh that state.", "The rest of the states lies in shells that aren't named, such as most elements' outer s, or in no orbital, as between the atoms. Most metals' empty p shells aren't projected on, so their neighbours' counts and shares take in part of that weight.", "The empty d shell of Cs isn't projected on, so the other atoms' shares take in part of that weight.", "These states are calculated without spin–orbit coupling, which would split Br 4p and Cs 5p.", "The remaining notes are on the crystal's structure and ground state.", "In our tests on five chlorides and bromides, the gap in r²SCAN with a U was up to 1.5 eV too narrow.", "r²SCAN+U+rVV10 can choose the wrong magnetic order, or give one to a crystal that really has none."], "caution": "The crystal's structure or ground state is in some doubt; see the notes after the results.", "structure": {"cell": {"a": 10.298, "c": 7.451}, "sites": [["Cs", "2a", 0, 0, 0], ["Cs", "4h", 0.1763, 0.6763, 0.5], ["Mn", "2d", 0, 0.5, 0], ["Br", "2b", 0, 0, 0.5], ["Br", "4g", 0.1698, 0.6698, 0], ["Br", "8k", 0.3806, 0.8806, 0.2358]], "relaxed_in": "r²SCAN+U+rVV10 (U = 1.7 eV on Mn)", "starting_structure": "a calculated one from the Alexandria database"}, "values": {"filled_shells": {"Cs 5p": {"electrons_per_atom": 6.0, "centre_eV": -6.7, "lower_mark_eV": -6.8, "upper_mark_eV": -6.5}, "Mn 3d": {"electrons_per_atom": 5.2, "centre_eV": -4.11, "lower_mark_eV": -4.7, "upper_mark_eV": -2.0}, "Br 4p": {"electrons_per_atom": 5.5, "centre_eV": -1.41, "lower_mark_eV": -3.4, "upper_mark_eV": -0.2}}, "shares_within_0.3_eV_of_the_valence_band_top_percent": {"Br 4p": 97, "the rest": 3}, "shares_within_0.3_eV_of_the_conduction_band_bottom_percent": {"Br 4p": 71, "Mn 3d": 26, "the rest": 3}, "shares_of_the_highest_filled_state_percent": {"Br 4p": 99, "the rest": 1}, "shares_of_the_lowest_empty_state_percent": {"Br 4p": 70, "Mn 3d": 26, "the rest": 4}, "other_spins_edge_below_the_valence_band_top_eV": 0.02, "other_spins_edge_above_the_conduction_band_bottom_eV": 2.26, "top_and_bottom_have_opposite_spins": false}, "ground_state": {"method": "r²SCAN+U+rVV10", "program": "our DFT code", "energy_above_hull_meV_per_atom": 67, "magnetic_order": "ferromagnetic"}, "notes_on_the_results": {"notes": ["The highest energy at which Cs 5p holds most of the states is −6.49 eV, and the next band begins 1.75 eV above that.", "The remaining notes are on the crystal's structure and ground state.", "The electrons with a U may settle in several states, and this is the lowest that a search found in this cell."]}, "run_times": {"this_property": ["Our DFT code, r²SCAN+U+rVV10 single point with density of states (22 atoms, 36 k-points, 288-point k-mesh for the density of states, spin-polarised): 2.7 min on 16 vCPUs (Intel Xeon)."]}}